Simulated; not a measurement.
{"formula": "KBe2PH2", "space_group": "Cmcm", "property": "refractive index and optical absorption", "method": {"name": "r²SCAN by independent particles, moved to HSE06's gap, without excitons, local fields, phonons or spin–orbit coupling", "program": "dft", "known_error": "In our tests on 54 crystals with direct gaps over 1.2 eV, it missed the refractive index measured below the gap by 3% on average, while Abbe numbers were about a quarter too high, and absorption near the edge was often only half the measured."}, "notes": ["The onsets share the error of HSE06's gap. In our tests on 150 semiconductors to which it gave 1 to 4 eV, HSE06 missed the measured gap by 0.3 eV on average, and was up to about 1 eV too narrow in ionic ones.", "Coordinates of k are in the reciprocal axes of the conventional cell.", "The remaining notes are on the crystal's structure and ground state.", "The gap in r²SCAN is typically 20 to 30% too narrow, by our tests."], "values": {"refractive_index_at_long_wavelengths": 2.06, "electronic_permittivity": 4.25, "refractive_index_at_589_nm": 2.14, "refractive_index_at_589_nm_by_polarisation": {"along a": 2.07, "along b": 2.17, "along c": 2.19}, "birefringence_at_long_wavelengths": 0.1, "birefringence_at_589_nm": 0.122, "abbe_number": 18, "onset_of_direct_absorption_at_1_per_μm_eV": 4.15, "onset_above_band_gap_eV": 0.81, "onset_of_direct_absorption_at_10_per_μm_eV": 4.73, "direct_absorption_at_589_nm_per_μm": 0, "efficiency_of_an_ideal_solar_cell_0.5_μm_thick_by_direct_absorption_percent": 0.0}, "structure": {"cell": {"a": 6.917, "b": 11.982, "c": 4.342}, "sites": [["K", "4c", 0, 0.1767, 0.25], ["Be", "8e", 0.3349, 0, 0], ["P", "4c", 0, 0.6238, 0.25], ["H", "8g", 0.2057, 0.9532, 0.25]], "relaxed_in": "r²SCAN", "starting_structure": "a calculated one from the Alexandria database"}, "ground_state": {"method": "r²SCAN", "program": "dft", "energy_above_hull_meV_per_atom": 0, "magnetic_order": "none"}, "notes_on_the_results": {"notes": ["Every transition is moved up by 0.42 eV, which makes the least direct gap 3.53 eV, as in HSE06. The band gap in HSE06 is 3.34 eV, and without phonons nothing is absorbed between the two.", "The transition across r²SCAN's least direct gap, at the zone-boundary point k = (0, 1, 0), is forbidden or nearly so: its Kane energy 2|p|²/m is under 0.01 eV. The first transition at that point whose mean Kane energy is 1 eV or more lies 2.00 eV higher.", "Direct absorption that is under 1 per μm, but can still matter in a thick piece, begins at the least direct gap of 3.53 eV.", "Some polarisation reaches 1 per μm at 4.08 eV, and at 4.58 eV all of them do, a spread of 0.50 eV. By axis, it is first reached at 4.58 eV along a, 4.08 eV along b and 4.08 eV along c.", "Up to 11 eV, the mean ε₂, smoothed by 0.1 eV, has a peak of 10 at 6.6 eV."]}, "run_times": {"this_property": ["HSE06 single point with band energies (12 atoms, 48 k-points, bands at 2 k-points): 8 s on 16 vCPUs (AMD EPYC).", "r²SCAN single point with independent-particle optics (12 atoms, 96 k-points, 48-point k-mesh for the optics, 59 bands, k·p interpolation between the k-points): 37 s on 4 vCPUs (AMD EPYC).", "r²SCAN single point with independent-particle optics (12 atoms, 96 k-points, 1 k-point for the optics, 20 empty bands): 11 s on 4 vCPUs (AMD EPYC).", "Together these used 5.3 vCPU-minutes."]}}